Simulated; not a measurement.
{"formula": "Co(H2PO4)2·2H2O", "space_group": "P2_1/c", "property": "relaxed structure and formation energy", "method": {"name": "r²SCAN+U+rVV10 (U = 2.3 eV on Co)", "program": "dft", "known_error": "On oxides and halides with a U in our tests, it missed measured formation enthalpies by 0.03 eV per atom and volumes by 2% on average. Its competing phases and elements may have used any of our builds. Put on one zero, their energies agreed within 0.13 meV per atom in nine of ten, but about one magnetic run in fifty ended in another state."}, "notes": ["The hull is built from a list of measured and predicted phases of these elements, in the same method. Most of those were relaxed by a learned potential and then loosely by DFT, which in a few left the potential's cell as it was.", "The energies of the metals with a U, and of O₂, F₂ and Cl₂, each have a shift that is fitted to measured formation enthalpies.", "The formation energy leaves out zero-point energy, which matters with so much hydrogen.", "A label such as H1 counts that element's sites, in the structure's order.", "The formation energy is relative to Co's fitted energy, H₂ molecules, black P (measured enthalpies usually start from red P or else from white P, which lies higher) and O₂'s fitted energy.", "Our list of phases has no other structure of this formula, so none was compared.", "In our tests on oxides, the gap in r²SCAN with a U missed measured ones by 0.5 eV on average, and was about as often too wide as too narrow.", "r²SCAN+U+rVV10 can choose the wrong magnetic order, or give one to a crystal that really has none."], "caution": "Some of these results are doubtful; see the notes after them.", "values": {"formation_energy_eV_per_atom": -1.596, "energy_above_hull_meV_per_atom": 0, "band_gap_eV": 3.97, "gap_is_direct": true, "least_direct_gap_eV": 3.97, "density_g_per_cm3": 2.61, "volume_Å3_per_atom": 8.76, "magnetic_order": "antiferromagnetic", "kind_of_order_is_decided_in_this_method": true, "net_moment_μB_per_formula_unit": 0.0, "dimensions_of_bonding": 2, "is_polar": false, "nearest_neighbours_Å": {"H–O": 0.99, "P–O": 1.51, "Co–O": 2.1}, "neighbours": {"Co": "6 O (2 at 2.10 and 4 at 2.11 Å) [CoO₆ octahedron, angles 85 to 95°]", "H1, H2, H3 and H4": "1 O at 0.99 to 1.02 Å, facing 1 O at 1.53 to 1.68 Å (O–H···O 162 to 171°)", "P": "4 O at 1.51 to 1.58 Å", "O1 and O2": "1 P at 1.51 to 1.52 Å and 1 Co at 2.11 Å (P–O–Co 130 to 140°)", "O3 and O4": "1 H at 1.00 to 1.02 Å and 1 P at 1.56 to 1.58 Å", "O5": "2 H at 0.99 and 1.00 Å (103° apart) and 1 Co at 2.10 Å"}, "lowest_mixture_of_other_formulas": [{"formula": "(H3PO4)2·H2O", "space_group": "P2_1/c", "share_of_atoms": 0.452, "formation_energy_eV_per_atom": -1.584, "structure_is_from": "the Materials Project"}, {"formula": "CoHPO4·H2O", "space_group": "R-3", "share_of_atoms": 0.318, "formation_energy_eV_per_atom": -1.667, "structure_is_from": "the Materials Project"}, {"formula": "Co2P2O7·6H2O", "space_group": "P2_1/c", "share_of_atoms": 0.23, "formation_energy_eV_per_atom": -1.489}], "energy_above_that_mixture_meV_per_atom": -7}, "measured": ["Measured at an unlisted temperature: a = 5.331 Å, b = 9.886 Å, c = 8.642 Å and β = 123.07° (Effenberger, Acta Crystallographica C, 1992; COD 2000342). The relaxed volume is 3.6% smaller. In the measured cell, the relaxed fractional coordinates put every atom but H within 0.08 Å of its measured place, and every H within 0.33 Å. A measured place of H is often rough, above all where it was found with X-rays, which hardly see H and put it too near the atom that it is bonded to.", "Measured: volume 9.09 Å³/atom (diffraction)."], "structure": {"cell": {"a": 5.24, "b": 9.897, "c": 8.603, "beta": 124.45}, "sites": [["Co", "2a", 0, 0, 0], ["H", "4e", 0.1268, 0.2224, 0.5105], ["H", "4e", 0.4548, 0.6106, 0.0984], ["H", "4e", 0.4062, 0.5775, 0.3368], ["H", "4e", 0.4155, 0.0461, 0.7295], ["P", "4e", 0.0907, 0.7152, 0.8375], ["O", "4e", 0.0264, 0.1689, 0.8597], ["O", "4e", 0.1323, 0.6329, 0.3655], ["O", "4e", 0.1458, 0.1669, 0.616], ["O", "4e", 0.4049, 0.6406, 0.9735], ["O", "4e", 0.4709, 0.0379, 0.2075]], "relaxed_in": "r²SCAN+U+rVV10 (U = 2.3 eV on Co)", "before_relaxation": {"source": "a measured one from the Crystallography Open Database", "space_group": "P2_1/c", "cell": {"a": 5.331, "b": 9.886, "c": 8.642, "beta": 123.07}, "sites": [["Co", "2a", 0, 0, 0], ["H", "4e", 0.148, 0.208, 0.55], ["H", "4e", 0.423, 0.634, 0.068], ["H", "4e", 0.45, 0.569, 0.342], ["H", "4e", 0.461, 0.034, 0.76], ["P", "4e", 0.0906, 0.7148, 0.8378], ["O", "4e", 0.0167, 0.1684, 0.8548], ["O", "4e", 0.1245, 0.6341, 0.3641], ["O", "4e", 0.1348, 0.1617, 0.6128], ["O", "4e", 0.398, 0.6433, 0.9686], ["O", "4e", 0.4602, 0.0367, 0.1998]]}}, "notes_on_the_results": {"notes": ["DFT reaches this structure both by itself and after a learned potential has taken the relaxation's first steps. No distortion of lower symmetry was looked for, except any that an order of spins or orbitals brings, so the crystal may be unstable against one.", "Through its 6 O, Co shares corners with 4 P. Through its 4 O, P shares corners with 2 Co.", "The strongest bonds, judged by their lengths, form layers, and the shortest contact between those is H–O at 1.65 Å. Between atoms other than H it is O–O at 2.64 Å.", "The relaxed crystal is itself among the listed phases, one from the Materials Project, and the Materials Project or the COD lists a sample in its space group.", "Occupations of the d shells' natural orbitals, out of 1 for each spin, with U = 2.3 eV on Co: Co, majority 1.00 × 4, 0.99 and minority 1.00 × 2, 0.10, 0.09, 0.03.", "The electrons with a U may settle in several states, and this is the lowest that a search found in this cell.", "The band gap is direct, at the zone-boundary point k = (0.5, 0.5, −0.5). The conduction bands are as low at the zone-boundary point k = (0, 0, 0.5), to within 0.01 eV. Here k is in the reciprocal axes of the conventional cell."]}, "run_times": {"relaxation_and_ground_state": ["The learned potential PET-OMat, first guess at the structure, which DFT may not use (42 atoms): 17 s on 4 vCPUs (AMD EPYC).", "r²SCAN+U+rVV10 single point, 17 runs: from 10 s (42 atoms, 36 k-points, light settings) to 53 s (84 atoms, 18 k-points, spin-polarised, light settings) on 16 vCPUs, summing to 6.8 min.", "r²SCAN+U+rVV10 search for the lowest filling of the orbitals, 2 runs (42 atoms, 8 k-points, spin-polarised, light settings): 9.2 to 13 min each on 4 vCPUs (AMD EPYC).", "r²SCAN+U+rVV10 search for the lowest filling of the orbitals (42 atoms, 8 k-points, spin-polarised, light settings): 88 s on 16 vCPUs (AMD EPYC).", "r²SCAN+U+rVV10 relaxation, 4 runs (42 atoms, spin-polarised): from 40 s (16 k-points, 10 steps) to 1.9 min (108 k-points, 2 steps) on 16 vCPUs (AMD EPYC), summing to 4.8 min.", "r²SCAN+U+rVV10 single point with band energies, 2 runs (42 atoms, 108 k-points, spin-polarised): 40 s (bands at 46 k-points) and 64 s (bands at 109 k-points) on 16 vCPUs (AMD EPYC).", "Together these used 5.4 vCPU-hours."]}}